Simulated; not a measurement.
{"formula": "Ca3SiO", "space_group": "Pnma", "property": "quasiparticle band gap", "method": {"name": "G₀W₀ from r²SCAN, without phonons or spin–orbit coupling", "program": "dft", "known_error": "In our tests on 25 oxides such as SnO₂, CaO and LaAlO₃, G₀W₀ from r²SCAN missed 12 measured band gaps by 0.4 eV on average, either way, and lay 0.3 above 13 edges of absorption."}, "notes": ["Those differ slightly, which adds to the error of any difference between the runs, and can by itself fail a check.", "The DFT code gives the quasiparticle levels, and our own scripts extrapolate them in plane waves and k-points and interpolate them onto a denser mesh of k-points."], "values": {"band_gap_eV": 0.84, "gap_type": "direct", "valence_top_at": "Γ", "conduction_bottom_at": "Γ", "least_direct_gap_eV": 0.84, "numerical_error_eV": 0.06, "quasiparticle_weight_at_valence_top": 0.7, "quasiparticle_weight_at_conduction_bottom": 0.71, "gap_between_the_same_states_in_r²SCAN_eV": 0.33, "gap_between_the_same_states_with_bare_exchange_eV": 5.0}, "measured": ["Measured: band gap 0.87 eV (powder, diffuse reflectance)."], "structure": {"cell": {"a": 6.638, "b": 9.396, "c": 6.656}, "sites": [["Ca", "4c", -0.0016, 0.25, 0.035], ["Ca", "8d", 0.2366, 0.5177, 0.2634], ["Si", "4c", 0.0055, 0.25, 0.5009], ["O", "4a", 0, 0, 0]], "relaxed_in": "r²SCAN", "starting_structure": "a measured one from the Crystallography Open Database"}, "ground_state": {"method": "r²SCAN", "program": "dft", "energy_above_hull_meV_per_atom": 0, "band_gap_eV": 0.33, "magnetic_order": "none"}, "notes_on_the_results": {"notes": ["On 32 k-points, with the screening and the empty bands cut off at 100 eV, G₀W₀'s gap is an unconverged 0.84 eV. Extrapolating the mesh, from 18 and 32 points, changes that by +0.02 eV. Extrapolating the basis, by runs with harder PAW files and cutoffs of up to 260 eV on a coarser mesh, and by a remainder that is fitted to higher cutoffs in small cells, changes it by −0.02 eV. The numerical error is about ±0.06 eV, mostly from the basis."]}, "run_times": {"this_property": ["G₀W₀@r²SCAN quasiparticle energies with their ground state, 2 runs (20 atoms, 1,023 bands, 100 eV screening cutoff): 28 s (18 k-points) and 77 s (32 k-points) on 16 vCPUs (AMD EPYC).", "G₀W₀@r²SCAN quasiparticle energies with their ground state (20 atoms, 2 k-points, 1,023 bands, 100 eV screening cutoff): 23 s on 4 vCPUs (AMD EPYC).", "G₀W₀@r²SCAN quasiparticle energies with their ground state (20 atoms, 2 k-points, 1,094 bands, 105 eV screening cutoff): 4.7 min on 4 vCPUs (AMD EPYC).", "G₀W₀@r²SCAN quasiparticle energies with their ground state, 2 runs (20 atoms, 2 k-points): 4.2 min (2,078 bands, 165 eV screening cutoff) and 27 min (4,032 bands, 260 eV screening cutoff) on 16 vCPUs (AMD EPYC).", "r²SCAN single point with band energies (20 atoms, 72 k-points, bands at 12 k-points): 14 s on 16 vCPUs (AMD EPYC).", "Together these used 9.2 vCPU-hours."]}}